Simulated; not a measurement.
{"series": "A free film of polar orthorhombic (Pca2₁) ZrO2 with (001) faces, 6 layers of cations thick, at its crystal's own lattice, with n × (HCl taken up) on each face of the cell", "what_changes": "the number n", "about": "These values are gathered from the members' own records, and the series may have further members that aren't given here. A pair of members is compared in the methods that have both. The methods disagree on it if two put it in opposite orders, each by more than any stated margin, and it's otherwise too close to tell if one is within that margin. Signs are counted likewise. A percentage is null where the mean size is within the margin. Agreement between methods doesn't show that they're right.", "quantities": [{"quantity": "the film's energy over the compound's usual crystal, against free HCl at 0 K, in meV per cation", "methods_and_checks": ["Single points, in VASP unless another code is named, on r²SCAN+rVV10 structures that the learned potential PET-MAD searched, at 0 K with static nuclei. One-shot HSE06 is HSE06's energy and levels on r²SCAN+rVV10's orbitals, without self-consistency. It hasn't been checked against measurements. A search with twice the effort, from another seed, found a lower form, by over 0.02 J/m², in 3 of 34 films with an ending or moved ions that keep their phase. The largest gain was 0.09 J/m², or 8% of their mean surface energy. The records give the forms so found, but a film with no such start may have missed as much."], "members": [{"member": "n = 1", "note": "It has left its phase, as it was cut, and its middle fits the monoclinic (P2₁/c) crystal.", "r²SCAN+rVV10": 156.8, "r²SCAN": 129.2, "PBEsol": 116.6, "LDA": 114.0, "one-shot HSE06": 121.8, "HSE06": 121.7}, {"member": "n = 2", "note": "It has left its phase, as it was cut, and its middle fits the polar orthorhombic (Pca2₁) crystal.", "r²SCAN+rVV10": -28.7, "r²SCAN": -4.2, "PBEsol": -10.6, "LDA": -96.3, "one-shot HSE06": 35.5, "HSE06": 34.5}], "agreement": {"margin": 3.0, "all methods": {"on_each_member's_sign": {"agree": 1, "disagree": 1}, "on_each_pair's_order": {"agree": 1, "disagree": 0}}, "r²SCAN against r²SCAN+rVV10": {"on_each_member's_sign": {"agree": 2, "disagree": 0}, "on_each_pair's_order": {"agree": 1, "disagree": 0}, "mean_difference": -1.55, "mean_absolute_difference_as_percent_of_the_mean_size": 28.1, "mean_absolute_difference_in_changes_between_members_as_percent_of_their_mean_size": 28.1}, "PBEsol against r²SCAN+rVV10": {"on_each_member's_sign": {"agree": 2, "disagree": 0}, "on_each_pair's_order": {"agree": 1, "disagree": 0}, "mean_difference": -11.1, "mean_absolute_difference_as_percent_of_the_mean_size": 31.4, "mean_absolute_difference_in_changes_between_members_as_percent_of_their_mean_size": 31.4}, "LDA against r²SCAN+rVV10": {"on_each_member's_sign": {"agree": 2, "disagree": 0}, "on_each_pair's_order": {"agree": 1, "disagree": 0}, "mean_difference": -55.2, "mean_absolute_difference_as_percent_of_the_mean_size": 59.5, "mean_absolute_difference_in_changes_between_members_as_percent_of_their_mean_size": 13.4}, "one-shot HSE06 against r²SCAN+rVV10": {"on_each_member's_sign": {"agree": 1, "disagree": 1}, "on_each_pair's_order": {"agree": 1, "disagree": 0}, "mean_difference": 14.6, "mean_absolute_difference_as_percent_of_the_mean_size": 53.5, "mean_absolute_difference_in_changes_between_members_as_percent_of_their_mean_size": 53.5}, "HSE06 against r²SCAN+rVV10": {"on_each_member's_sign": {"agree": 1, "disagree": 1}, "on_each_pair's_order": {"agree": 1, "disagree": 0}, "mean_difference": 14.0, "mean_absolute_difference_as_percent_of_the_mean_size": 53.0, "mean_absolute_difference_in_changes_between_members_as_percent_of_their_mean_size": 53.0}}}, {"quantity": "the film's gap, in eV", "methods_and_checks": ["Single points, in VASP unless another code is named, on r²SCAN+rVV10 structures that the learned potential PET-MAD searched, at 0 K with static nuclei. One-shot HSE06 is HSE06's energy and levels on r²SCAN+rVV10's orbitals, without self-consistency. The crystals' ionisation energies in HSE06, one-shot or self-consistent, against 9 from photoemission on oxides and GaN: 7% off on average (our mark is 10%), and 3 are too large in size; the changes between them are 71% off (mark 50%), and 24 of 27 go the right way. This missed our marks. A search with twice the effort, from another seed, found a lower form, by over 0.02 J/m², in 3 of 34 films with an ending or moved ions that keep their phase. The largest gain was 0.09 J/m², or 8% of their mean surface energy. The records give the forms so found, but a film with no such start may have missed as much. With hydrogen on the faces, the levels depend on which of several nearly tied arrangements is lowest. In 33 of our first 94 watered films with several forms, those within 0.1 eV of each other differed by over 0.5 eV in the vacuum's step, and by up to 1.9 eV, or 30% of an ionisation energy. One-shot gaps are wider than self-consistent ones by 10% in TiO2, 32% in CeO2, and within 5% of them in our other compounds that had both."], "members": [{"member": "n = 1", "note": "It has left its phase, as it was cut, and its middle fits the monoclinic (P2₁/c) crystal.", "r²SCAN+rVV10": 3.8, "one-shot HSE06": 4.94, "HSE06": 4.81}, {"member": "n = 2", "note": "It has left its phase, as it was cut, and its middle fits the polar orthorhombic (Pca2₁) crystal.", "r²SCAN+rVV10": 3.79, "one-shot HSE06": 4.89, "HSE06": 4.72}], "agreement": {"margin": 0.05, "all methods": {"on_each_member's_sign": {"agree": 2, "disagree": 0}, "on_each_pair's_order": {"agree": 0, "disagree": 0, "too_close_to_tell": 1}}, "one-shot HSE06 against r²SCAN+rVV10": {"on_each_member's_sign": {"agree": 2, "disagree": 0}, "on_each_pair's_order": {"agree": 0, "disagree": 0, "too_close_to_tell": 1}, "mean_difference": 1.12, "mean_absolute_difference_as_percent_of_the_mean_size": 29.5, "mean_absolute_difference_in_changes_between_members_as_percent_of_their_mean_size": null}, "HSE06 against r²SCAN+rVV10": {"on_each_member's_sign": {"agree": 2, "disagree": 0}, "on_each_pair's_order": {"agree": 0, "disagree": 0, "too_close_to_tell": 1}, "mean_difference": 0.97, "mean_absolute_difference_as_percent_of_the_mean_size": 25.6, "mean_absolute_difference_in_changes_between_members_as_percent_of_their_mean_size": null}}}, {"quantity": "the vacuum's level beside the polarisation's negative face, over that beside its positive one, in eV", "methods_and_checks": ["Single points, in VASP unless another code is named, on r²SCAN+rVV10 structures that the learned potential PET-MAD searched, at 0 K with static nuclei. One-shot HSE06 is HSE06's energy and levels on r²SCAN+rVV10's orbitals, without self-consistency. It hasn't been checked against measurements. A search with twice the effort, from another seed, found a lower form, by over 0.02 J/m², in 3 of 34 films with an ending or moved ions that keep their phase. The largest gain was 0.09 J/m², or 8% of their mean surface energy. The records give the forms so found, but a film with no such start may have missed as much. With hydrogen on the faces, the levels depend on which of several nearly tied arrangements is lowest. In 33 of our first 94 watered films with several forms, those within 0.1 eV of each other differed by over 0.5 eV in the vacuum's step, and by up to 1.9 eV, or 30% of an ionisation energy."], "members": [{"member": "n = 1", "note": "It has left its phase, as it was cut, and its middle fits the monoclinic (P2₁/c) crystal.", "r²SCAN+rVV10": -0.85, "r²SCAN": -0.85, "PBEsol": -0.81, "LDA": -0.83}, {"member": "n = 2", "note": "It has left its phase, as it was cut, and its middle fits the polar orthorhombic (Pca2₁) crystal.", "r²SCAN+rVV10": 0.01, "r²SCAN": 0.01, "PBEsol": 0.01, "LDA": 0.01}], "agreement": {"margin": 0.05, "all methods": {"on_each_member's_sign": {"agree": 1, "disagree": 0, "too_close_to_tell": 1}, "on_each_pair's_order": {"agree": 1, "disagree": 0}}, "r²SCAN against r²SCAN+rVV10": {"on_each_member's_sign": {"agree": 1, "disagree": 0, "too_close_to_tell": 1}, "on_each_pair's_order": {"agree": 1, "disagree": 0}, "mean_difference": 0.0, "mean_absolute_difference_as_percent_of_the_mean_size": 0.0, "mean_absolute_difference_in_changes_between_members_as_percent_of_their_mean_size": 0.0}, "PBEsol against r²SCAN+rVV10": {"on_each_member's_sign": {"agree": 1, "disagree": 0, "too_close_to_tell": 1}, "on_each_pair's_order": {"agree": 1, "disagree": 0}, "mean_difference": 0.02, "mean_absolute_difference_as_percent_of_the_mean_size": 4.7, "mean_absolute_difference_in_changes_between_members_as_percent_of_their_mean_size": 4.7}, "LDA against r²SCAN+rVV10": {"on_each_member's_sign": {"agree": 1, "disagree": 0, "too_close_to_tell": 1}, "on_each_pair's_order": {"agree": 1, "disagree": 0}, "mean_difference": 0.01, "mean_absolute_difference_as_percent_of_the_mean_size": 2.3, "mean_absolute_difference_in_changes_between_members_as_percent_of_their_mean_size": 2.3}}}]}